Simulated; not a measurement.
{"formula": "SnBiP", "space_group": "C2/m", "property": "plasma frequency and Fermi velocity", "method": {"name": "r²SCAN+rVV10", "program": "The DFT code and BoltzTraP2 26.3.1", "known_error": "In our tests on 28 metals, its plasma frequencies missed the measured ones by 13% in the median and were mostly too high, most of all in the magnets Fe and FeSn, at 1.7 and 2.6 times the measured."}, "notes": ["BoltzTraP2 interpolated the bands from 5462 irreducible k-points. The sums over the Fermi surface are at 300 K, without spin–orbit coupling. The plasma frequency is Drude's, unscreened. All electrons are taken to have one mean free path λ, which isn't calculated. Correlations that make electrons heavier are left out."], "values": {"plasma_frequency_eV": 6.07, "rms_fermi_velocity_1e5_m_per_s": 9.5, "resistivity_times_mean_free_path_1e-16_ohm_m2": 14.2, "lowest_plasma_frequency_eV": 4.48, "highest_plasma_frequency_eV": 7.43, "resistivity_times_mean_free_path_along_best_axis_1e-16_ohm_m2": 10.0, "resistivity_times_mean_free_path_along_worst_axis_1e-16_ohm_m2": 23.5}, "structure": {"cell": {"a": 5.005, "b": 20.691, "c": 3.253, "beta": 106.95}, "sites": [["Sn", "4g", 0, 0.1042, 0], ["Bi", "4h", 0, 0.2991, 0.5], ["P", "4i", 0.3493, 0, 0.1825]], "relaxed_in": "r²SCAN+rVV10", "starting_structure": "a calculated one from the Alexandria database"}, "ground_state": {"method": "r²SCAN+rVV10", "program": "dft", "energy_above_hull_meV_per_atom": 98, "magnetic_order": "none"}, "notes_on_the_results": {"notes": ["The plasma frequency is 7.43 eV at 5° from the normal to the ab plane, 5.93 at 5° from a and 4.48 along b, with a root mean square of 6.07. On their own k-mesh, these sums have 0.42 states per eV and atom at the Fermi level.", "The resistivity times λ is 10.0 × 10⁻¹⁶ Ω m² at 2° from the normal to the ab plane, 14.3 at 2° from a and 23.5 along b, with a harmonic mean of 14.2.", "The remaining notes are on the crystal's structure and ground state.", "The crystal's relaxation began in space group P-1 with 6 atoms in the primitive cell, and ended within 0.03 Å of the higher symmetry of space group C2/m."]}, "run_times": {"this_property": ["r²SCAN+rVV10 single point with band energies, 8 runs (6 atoms, 288 k-points): from 9 s (bands at 253 k-points) to 29 s (bands at 2,731 k-points) on 16 vCPUs (AMD EPYC), summing to 2.2 min.", "BoltzTraP2, band interpolation and Boltzmann transport, 3 runs (6 atoms, 6 bands): from 13 s (253 irreducible k-points) to 28 s (1,892 irreducible k-points) on 4 vCPUs (AMD EPYC), summing to 56 s.", "BoltzTraP2, band interpolation and Boltzmann transport (6 atoms, 6 bands, 5,462 irreducible k-points): 59 s on 32 vCPUs (AMD EPYC).", "Together these used 70 vCPU-minutes."]}}